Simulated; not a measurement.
{"formula": "Y3ZrZn4", "space_group": "P4/mmm", "property": "surface energy and work function", "of": {"face": "(2 0 1)", "termination": "half a plane of Y, with Zn at 0.23 Å, Y at 0.45 Å, Zn at 0.68 Å and Zr at 0.87 Å beneath it as cut"}, "method": {"name": "r²SCAN on a slab", "program": "dft", "known_error": "In our r²SCAN tests on four faces of Fe and Ni, work functions were 0.25 to 1.0 eV too low, and Fe's mean surface energy matched measurement; other magnets' are untested."}, "notes": ["The slab was started in the crystal's magnetic order, and no other was tried at the face.", "The surface stress is rough: in our test on one face of a metal, it went from 0.8 to 1.9 N/m with the mesh and the thickness.", "The cut leaves half of one plane on each side, and a face that ends in a whole plane can have very different values.", "The cut breaks 24.4 Y–Zn (3.07 to 3.10 Å), 8.1 Y–Y (3.52 to 3.61 Å), 8.1 Zr–Zn (2.90 Å) and 2.0 Zr–Zr (3.52 Å) bonds per nm², for the two new faces together.", "The slab is bare and stoichiometric. A learned potential (PET-OMat) chose its cut and starting positions, from which r²SCAN relaxed it. A reconstruction may have been missed, and no other thickness was tried."], "caution": "The crystal's structure or ground state is in some doubt; see the notes after the results.", "values": {"surface_energy_J_per_m2": 1.47, "work_function_eV": 3.43, "tensile_surface_stress_averaged_over_directions_N_per_m": 1.3, "outer_atoms_move_out_from_slab_middle_A": {"Y": -0.11}}, "structure": {"cell": {"a": 3.515, "c": 13.907}, "sites": [["Y", "1a", 0, 0, 0], ["Y", "2g", 0, 0, 0.2598], ["Zr", "1b", 0, 0, 0.5], ["Zn", "2h", 0.5, 0.5, 0.13], ["Zn", "2h", 0.5, 0.5, 0.3925]], "relaxed_in": "r²SCAN", "starting_structure": "a calculated one from the Alexandria database", "slab": {"atoms": 96, "thickness_A": 10.5, "surface_cell": {"a": 7.03, "b": 28.04, "gamma": 90.0}}}, "ground_state": {"method": "r²SCAN", "program": "dft", "energy_above_hull_meV_per_atom": 21, "magnetic_order": "antiferromagnetic"}, "notes_on_the_results": {"notes": ["Relaxing forms new Zn–Zn bonds of 2.75 Å.", "Another cut of this face gives 1.5 J/m², as the mean of its two sides.", "Another cut of this face gives 1.49 J/m², as the mean of its two sides.", "The remaining notes are on the crystal's structure and ground state.", "DFT often gives a metal weak moments that the real one lacks, so this one's may not be real."]}, "run_times": {"this_property": ["The learned potential PET-OMat, first guess at the structure, which DFT may not use (32 atoms): 8 s on 4 vCPUs (AMD EPYC).", "The learned potential PET-OMat, screening and relaxations of candidate slabs, 4 runs: from 10 s (at most 120 atoms) to 2.2 min (at most 96 atoms, 3 faces) on 16 vCPUs (AMD EPYC), summing to 4.9 min.", "r²SCAN relaxation in a fixed cell, 2 runs (32 atoms, 64 k-points, spin-polarised, cell with vacuum): 72 s (3 steps) and 3.4 min (4 steps) on 16 vCPUs.", "r²SCAN relaxation in a fixed cell, 4 runs (96 atoms, 12 k-points, spin-polarised, cell with vacuum): from 41 min to 2.1 h (both of those: 13 steps) on 32 vCPUs (Intel Xeon), summing to 5.1 h.", "r²SCAN single point, 6 runs (spin-polarised): from 37 s (32 atoms, 121 k-points, cell with vacuum) to 22 min (96 atoms, 16 k-points, cell with vacuum) on 16 vCPUs, summing to 44 min.", "r²SCAN single point, 3 runs (96 atoms, 16 k-points, spin-polarised, cell with vacuum): 33 to 48 min each on 32 vCPUs (Intel Xeon), summing to 1.9 h.", "r²SCAN relaxation in a fixed cell, with its SCF unconverged, 2 runs (96 atoms, 12 k-points, spin-polarised, cell with vacuum): 2.6 h and 14 h (3 steps) on 32 vCPUs (Intel Xeon).", "r²SCAN relaxation in a fixed cell, out of memory (96 atoms, 12 k-points, spin-polarised, cell with vacuum): 6 s on 32 vCPUs (Intel Xeon).", "Together these used 779 vCPU-hours.", "These runs were for 7 cuts of its faces together."]}}